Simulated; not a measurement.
{"formula": "CaInGa", "space_group": "C2/m", "property": "Bader charges", "method": {"name": "r²SCAN, with Bader's analysis of the density", "program": "our DFT code", "known_error": "In our tests on over 100 crystals, our DFT code's and VASP's mean charges of an element differed by 0.01 e in the median, and by about 0.3 e at most, in perchlorates, where our DFT code's match a calculation with all the electrons."}, "notes": ["A Bader charge is not an oxidation state: in a salt it's usually smaller, and in an alloy it also counts how the atoms share the space.", "Our own script averages the atoms' charges, and gives any maximum of the density on a bond between two like atoms of a non-metal or metalloid to those atoms.", "Electrons between the atoms, as in an electride, count as an atom's unless the density has a maximum there."], "structure": {"cell": {"a": 11.025, "b": 4.58, "c": 7.524, "beta": 130.44}, "sites": [["Ca", "4i", 0.0578, 0, 0.3134], ["In", "4i", 0.3307, 0, 0.9072], ["Ga", "4i", 0.3511, 0, 0.3116]], "relaxed_in": "r²SCAN", "starting_structure": "a calculated one from the Alexandria database"}, "values": {"mean_charges_e": {"Ca": 1.34, "In": -0.51, "Ga": -0.83}, "mean_basin_volumes_Å3": {"Ca": 15.3, "In": 30.1, "Ga": 26.9}}, "ground_state": {"method": "r²SCAN", "program": "our DFT code", "energy_above_hull_meV_per_atom": 58, "magnetic_order": "none"}, "run_times": {"this_property": ["Our DFT code, r²SCAN single point with Bader charges (6 atoms, 648 k-points): 11 s on 4 vCPUs (AMD EPYC)."]}}